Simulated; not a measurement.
{"formula": "SrLa2TiN4", "space_group": "Cmcm", "property": "infrared spectrum", "method": {"name": "r²SCAN, from the harmonic vibrations at Γ and the Born charges", "program": "dft", "known_error": "In our tests of r²SCAN on 200 measured infrared and Raman lines of 41 crystals, half of the frequencies were within 1.6% and nine in ten within 7%, soft ones worst, but no intensity was compared with a measurement."}, "notes": ["By symmetry, the optical modes are 7Ag + 5B1g + 2B2g + 7B3g, seen in Raman spectra alone; 8B1u + 8B2u + 5B3u, seen in infrared spectra alone; and 3Au, seen in neither.", "Only a few kinds of bond are examined in naming a mode's motion, so it may also stretch others.", "The lines are at their harmonic, transverse frequencies, and a negative one is imaginary. Stability away from Γ wasn't calculated. Intensities are areas, averaged over directions and for a mole of the formula as it's written. A relative one has the largest as 100, and is null where symmetry forbids the line. Brackets give the direction of the field that is absorbed. Only the main shares of the kinetic energy are given.", "The remaining notes are on the crystal's structure and ground state.", "The gap in r²SCAN is typically 20 to 30% too narrow, by our tests."], "caution": "Some of these results are doubtful; see the notes after them.", "structure": {"cell": {"a": 3.636, "b": 12.44, "c": 12.525}, "sites": [["Sr", "4c", 0, 0.1075, 0.25], ["La", "8f", 0, 0.3706, 0.0387], ["Ti", "4c", 0, 0.8288, 0.25], ["N", "4a", 0, 0, 0], ["N", "4c", 0, 0.4049, 0.25], ["N", "8f", 0, 0.2612, 0.6305]], "relaxed_in": "r²SCAN", "starting_structure": "a calculated one from the Alexandria database"}, "values": {"infrared_active_lines": 21, "strongest_line_cm-1": null, "as_calculated_for_the_unstable_structure": {"strongest_line_cm-1": 633, "its_intensity_km_per_mol": 2938, "total_intensity_km_per_mol": 13588, "highest_polar_longitudinal_frequency_cm-1": 802, "lines": [{"frequency_cm-1": -100, "symmetry": "B1u (∥ c)", "relative_intensity": 6, "raman_active": false, "kinetic_energy": "N 66%, Sr 31%"}, {"frequency_cm-1": 45, "symmetry": "B2u (∥ b)", "relative_intensity": 2, "raman_active": false, "kinetic_energy": "N 44%, La 31%, Sr 25%"}, {"frequency_cm-1": 54, "symmetry": "B1u (∥ c)", "relative_intensity": 0, "raman_active": false, "kinetic_energy": "La 97%"}, {"frequency_cm-1": 67, "symmetry": "B1g", "relative_intensity": null, "raman_active": true, "kinetic_energy": "Sr 97%"}, {"frequency_cm-1": 70, "symmetry": "Au", "relative_intensity": null, "raman_active": false, "kinetic_energy": "La 98%"}, {"frequency_cm-1": 74, "symmetry": "Ag", "relative_intensity": null, "raman_active": true, "kinetic_energy": "Sr 71%, Ti 18%"}, {"frequency_cm-1": 75, "symmetry": "B3u (∥ a)", "relative_intensity": 1, "raman_active": false, "kinetic_energy": "Sr 81%, La 17%"}, {"frequency_cm-1": 78, "symmetry": "B3g", "relative_intensity": null, "raman_active": true, "kinetic_energy": "Sr 81%, La 17%"}, {"frequency_cm-1": 86, "symmetry": "B1g", "relative_intensity": null, "raman_active": true, "kinetic_energy": "La 84%"}, {"frequency_cm-1": 94, "symmetry": "B2u (∥ b)", "relative_intensity": 9, "raman_active": false, "kinetic_energy": "La 39%, Sr 24%, N 22%"}, {"frequency_cm-1": 99, "symmetry": "B2g", "relative_intensity": null, "raman_active": true, "kinetic_energy": "La 100%"}, {"frequency_cm-1": 103, "symmetry": "B1u (∥ c)", "relative_intensity": 3, "raman_active": false, "kinetic_energy": "N 60%, Sr 34%"}, {"frequency_cm-1": 119, "symmetry": "B3g", "relative_intensity": null, "raman_active": true, "kinetic_energy": "La 75%, Sr 16%"}, {"frequency_cm-1": 124, "symmetry": "Ag", "relative_intensity": null, "raman_active": true, "kinetic_energy": "La 80%"}, {"frequency_cm-1": 134, "symmetry": "B3u (∥ a)", "relative_intensity": 33, "raman_active": false, "kinetic_energy": "N 44%, Ti 33%, La 22%"}, {"frequency_cm-1": 140, "symmetry": "B2u (∥ b)", "relative_intensity": 28, "raman_active": false, "kinetic_energy": "La 31%, N 30%, Sr 25%"}, {"frequency_cm-1": 147, "symmetry": "B1g", "relative_intensity": null, "raman_active": true, "kinetic_energy": "N 44%, Ti 40%"}, {"frequency_cm-1": 167, "symmetry": "Ag", "relative_intensity": null, "raman_active": true, "kinetic_energy": "N 34%, Ti 28%, La 25%"}, {"frequency_cm-1": 178, "symmetry": "B3g", "relative_intensity": null, "raman_active": true, "kinetic_energy": "La 91%"}, {"frequency_cm-1": 191, "symmetry": "Ag", "relative_intensity": null, "raman_active": true, "kinetic_energy": "La 91%"}, {"frequency_cm-1": 204, "symmetry": "B1u (∥ c)", "relative_intensity": 40, "raman_active": false, "kinetic_energy": "N 66%, La 18%"}, {"frequency_cm-1": 212, "symmetry": "B2u (∥ b)", "relative_intensity": 2, "raman_active": false, "kinetic_energy": "N 51%, La 33%"}, {"frequency_cm-1": 231, "symmetry": "Au", "relative_intensity": null, "raman_active": false, "kinetic_energy": "N 99%"}, {"frequency_cm-1": 236, "symmetry": "B3g", "relative_intensity": null, "raman_active": true, "kinetic_energy": "N 97%"}, {"frequency_cm-1": 244, "symmetry": "B1u (∥ c)", "relative_intensity": 20, "raman_active": false, "kinetic_energy": "N 45%, Ti 40%"}, {"frequency_cm-1": 259, "symmetry": "B2g", "relative_intensity": null, "raman_active": true, "kinetic_energy": "N 100%"}, {"frequency_cm-1": 274, "symmetry": "B3u (∥ a)", "relative_intensity": 35, "raman_active": false, "kinetic_energy": "N 79%, Ti 21%"}, {"frequency_cm-1": 286, "symmetry": "B1g", "relative_intensity": null, "raman_active": true, "kinetic_energy": "N 83%, Ti 16%"}, {"frequency_cm-1": 288, "symmetry": "B3g", "relative_intensity": null, "raman_active": true, "kinetic_energy": "Ti 60%, N 24%, La 15%"}, {"frequency_cm-1": 319, "symmetry": "Au", "relative_intensity": null, "raman_active": false, "kinetic_energy": "N 99%"}, {"frequency_cm-1": 319, "symmetry": "B3u (∥ a)", "relative_intensity": 31, "raman_active": false, "kinetic_energy": "N 97%"}, {"frequency_cm-1": 354, "symmetry": "B1u (∥ c)", "relative_intensity": 0, "raman_active": false, "kinetic_energy": "N 90%"}, {"frequency_cm-1": 382, "symmetry": "B3g", "relative_intensity": null, "raman_active": true, "kinetic_energy": "N 95%"}, {"frequency_cm-1": 387, "symmetry": "B2u (∥ b)", "relative_intensity": 34, "raman_active": false, "kinetic_energy": "N 86%"}, {"frequency_cm-1": 405, "symmetry": "Ag", "relative_intensity": null, "raman_active": true, "kinetic_energy": "N 97%"}, {"frequency_cm-1": 439, "symmetry": "B3u (∥ a)", "relative_intensity": 65, "raman_active": false, "kinetic_energy": "N 67%, Ti 33%", "motion": "stretches Ti–N"}, {"frequency_cm-1": 440, "symmetry": "B1g", "relative_intensity": null, "raman_active": true, "kinetic_energy": "N 66%, Ti 34%", "motion": "stretches Ti–N"}, {"frequency_cm-1": 450, "symmetry": "B2u (∥ b)", "relative_intensity": 31, "raman_active": false, "kinetic_energy": "N 87%"}, {"frequency_cm-1": 473, "symmetry": "Ag", "relative_intensity": null, "raman_active": true, "kinetic_energy": "N 62%, Ti 35%"}, {"frequency_cm-1": 477, "symmetry": "B2u (∥ b)", "relative_intensity": 0, "raman_active": false, "kinetic_energy": "N 77%, Ti 22%"}, {"frequency_cm-1": 500, "symmetry": "B1u (∥ c)", "relative_intensity": 2, "raman_active": false, "kinetic_energy": "N 87%"}, {"frequency_cm-1": 633, "symmetry": "B1u (∥ c)", "relative_intensity": 100, "raman_active": false, "kinetic_energy": "N 71%, Ti 28%", "motion": "stretches Ti–N"}, {"frequency_cm-1": 747, "symmetry": "B3g", "relative_intensity": null, "raman_active": true, "kinetic_energy": "N 75%, Ti 25%", "motion": "stretches Ti–N"}, {"frequency_cm-1": 749, "symmetry": "Ag", "relative_intensity": null, "raman_active": true, "kinetic_energy": "N 89%", "motion": "stretches Ti–N"}, {"frequency_cm-1": 775, "symmetry": "B2u (∥ b)", "relative_intensity": 18, "raman_active": false, "kinetic_energy": "N 90%", "motion": "stretches Ti–N"}]}}, "ground_state": {"method": "r²SCAN", "program": "dft", "energy_above_hull_meV_per_atom": 99, "magnetic_order": "none"}, "notes_on_the_results": {"notes": ["No line or strength counts as a value, since the structure is unstable.", "The Born charges, as means over directions and each element's atoms, are 2.30 for Sr, 4.21 for La, 3.46 for Ti and −3.55 for N. A line's dipole needn't follow from the mean Born charges, since their principal values run from 1.92 to 2.79 for Sr, from 2.10 to 4.35 for Ti and from −5.21 to −2.08 for N.", "An imaginary frequency means that in r²SCAN the crystal would distort along that vibration. Moving the atoms along the vibration at 100i cm⁻¹ would lower the space group to Cmc2_1."]}, "run_times": {"this_property": ["r²SCAN DFPT Γ-point phonons, permittivity and Born charges with their ground state (16 atoms, 80 k-points, further k-points of its own for the field's response): 1.7 min on 16 vCPUs (Intel Xeon)."]}}